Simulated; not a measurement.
{"formula": "Sm2(CN2)3", "space_group": "C2/m", "property": "band gap", "method": {"name": "HSE06, without phonons or spin–orbit coupling", "program": "our DFT code", "known_error": "In our tests on six semiconductors with 4f electrons in the core, HSE06's gap was narrower than the measured one, mostly an edge of absorption, by 0.35 eV on average and by up to 0.6."}, "notes": ["HSE06's band edges were sought on its k-mesh, at points where the ground state's bands lie at or near their edges, and where its own levels pointed to a narrower gap. So a place that symmetry doesn't fix is usually taken from those bands, and is only rough.", "Real 4f levels can lie within the gap, and absorb light below it.", "Coordinates of k are in the reciprocal axes of the conventional cell.", "The remaining notes are on the crystal's structure and ground state.", "Sm is calculated as trivalent, with its 4f electrons held in the core, so their moment and levels are left out. Its PAW file is pslibrary's, regenerated with an added f projector that was set by agreement with VASP.", "Sm's empty 4f level may really lie below the conduction band, and narrow the gap."], "caution": "The crystal's structure or ground state is in some doubt; see the notes after the results.", "values": {"band_gap_eV": 3.57, "gap_type": "indirect", "valence_top_at": "zone-boundary point k = (1, 0, 0)", "conduction_bottom_at": "near k = (1, 0.39, 0)", "least_direct_gap_eV": 3.72, "least_direct_gap_at": "near k = (1, 0.37, 0)"}, "structure": {"cell": {"a": 14.609, "b": 3.891, "c": 5.284, "beta": 96.07}, "sites": [["Sm", "4i", 0.1345, 0, 0.5722], ["C", "2a", 0, 0, 0], ["C", "4i", 0.3281, 0, 0.9048], ["N", "4i", 0.0114, 0, 0.2327], ["N", "4i", 0.3104, 0, 0.67], ["N", "4i", 0.3426, 0, 0.1345]], "relaxed_in": "r²SCAN", "starting_structure": "a calculated one from the Materials Project"}, "ground_state": {"method": "r²SCAN", "program": "our DFT code", "energy_above_hull_meV_per_atom": 0, "band_gap_eV": 2.8, "magnetic_order_without_4f_moments": "none"}, "notes_on_the_results": {"notes": ["The remaining notes are on the crystal's structure and ground state.", "Learned potentials relaxed some other structures of this formula and put them higher, and DFT didn't calculate them, so one may still be lower."]}, "run_times": {"this_property": ["Our DFT code, HSE06 single point with band energies (11 atoms, 72 k-points, bands at 4 k-points): 64 s on 16 vCPUs (AMD EPYC)."]}}